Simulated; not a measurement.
{"fragment": "Al(CH3)Cp", "formula": "AlC6H8", "abbreviations": {"Cp": "cyclopentadienyl, C5H5"}, "face": "NiAl(110)", "about": "Part of a network of reactions for the thermal atomic layer deposition of NiAl on itself. The slab was cut from the crystal at rev-vdW-DF2's lattice (a = 2.881 Å), and is 6.2 Å thick, with its lowest 50% of atoms held and Al and Ni outermost. In rev-vdW-DF2 it had the lowest surface energy of 8 endings of 5 low-index faces that aren't polar, each in its smallest cell, at chemical potentials midway between those of the film's equilibria with its two neighbouring solids. In rev-vdW-DF2's tests of this slab with Cl, CO and an adatom, a finer k-mesh than the energies' moved an energy of adsorption by up to 0.02 eV (1.2%), a wider cell (where the site was the same) by 0.01 eV (1.1%), and more held layers by 0.04 eV (2.9%), where the percentages are of those energies' mean size.", "method": "Plane-wave PAW DFT. rev-vdW-DF2 made the structures and vibrations, from starts that learned potentials proposed, and r²SCAN+rVV10, optB88-vdW and RPBE are single points on those structures. optB88-vdW is close kin to rev-vdW-DF2, so their agreement shows little, and RPBE has no dispersion, so it binds large fragments too weakly. A star marks what is adsorbed. Each fragment is alone in its cell on a clean face, where a film that grows is crowded and rough. Energies are electronic, with no zero-point energy unless they say so. The slab is Al32Ni32, with its lowest 32 atoms held, in a cell of 0.94 nm² by 22.5 Å, with a dipole correction. Its k-mesh is 2×2 shifted for structures and 3×3 for energies, which are extrapolated from a Gaussian smearing of 0.2 eV. Each energy had a search for lower electronic states. rev-vdW-DF2's also tested for a magnet, and the other methods have spin only where it found one. Free molecules and solids were relaxed in rev-vdW-DF2 too, in cells and meshes of their own, and each method has one cutoff for them and the slab. Atoms count as bonded within 1.22 times the sum of their covalent radii plus 0.1 Å, and hollows of different stacking aren't told apart. Wavenumbers are with the slab held still, so by the reduced mass the stretch of a bond to one of its atoms is too low, by up to about half where that atom is much the lighter.", "search": "The learned potential PET-MAD relaxed 112 starts, which were made by docking it at random sites. It then tried 96 changes to the lowest. Another learned potential relaxed 144 more starts. DFT relaxed 5 of the proposed structures.", "known_errors": ["Against 9 binding energies of H, O and small molecules on Ru, Rh and Ir, derived from measurements, the mean absolute error was 0.33 eV (29% of the mean size) in rev-vdW-DF2, 0.49 (43%) in r²SCAN+rVV10, 0.33 (29%) in optB88-vdW and 0.29 (25%) in RPBE. In rev-vdW-DF2, all of them were too strong. RPBE's error is mostly that of NH₃ and two alkanes, which it binds too weakly or not at all. In rev-vdW-DF2, 7 differences between them of over 0.2 eV (0.61 on average) were 25% off, and 100% had the right sign. So rev-vdW-DF2 missed our pass mark (0.2 eV and 25%, with differences under 50% off and 85% right in sign). Trends between faces are barely tested. No measured case had a halogen, a precursor or a large ligand, or was on Mo or a compound.", "In all 26 whole reactions that were checked against tabulated enthalpies (of metal halides, carbonyls and RuO₄), all four methods put the way from the gaseous precursor to the film too far uphill, by a mean 1.6 to 1.9 eV a molecule (47% to 57% of the mean size). Their spread doesn't show this error, and how it's shared among the steps is unknown.", "A random 75 early fragments were searched again, about three times as hard and from another seed. In rev-vdW-DF2 that found a state over 0.1 eV lower (3% of a mean formation energy) in 6 of them, by at most 0.8 eV. The larger ones among them had had about 50 to 65 starts on PET-MAD, where later ones have 112."], "first_starts_that_became_something_else_on_PET-MAD": {"Al(Cp)* + CH3*": 3}, "formation_energy_eV": {"reaction": "Al(solid) + 6 CH4(g) → Al(CH3)(Cp)* + 8 H2(g)", "rev-vdW-DF2": 5.24, "r²SCAN+rVV10": 5.89, "optB88-vdW": 5.07, "RPBE": 6.95, "range": "1.88 eV, 32% of their mean size (0.82 eV without RPBE)", "signs": "agree"}, "in_rev-vdW-DF2": {"bonded": "Al to 2 Al and 2 Ni", "bonds_to_the_slab_Å": {"Al1–Ni(s)": [2.43, 2.55], "Al1–Al(s)": [2.85, 2.95]}, "own_bonds_Å": {"Al1–C2": 1.99, "C6–C8": 1.42, "C8–C10": 1.4, "Al1–C12": 2.15, "C10–C12": 1.44, "Al1–C14": 2.54, "C6–C14": 1.4, "C12–C14": 1.45}, "bader_charge_e": 0.44, "bader_charges_e": {"Al1": 1.82, "C2": -0.71, "C6": -0.08, "C8": -0.09, "C10": -0.12, "C12": -0.44, "C14": -0.13}, "work_function_eV": {"clean": 4.89, "with_it": 4.44}, "d_band_centre_of_the_bonded_atoms_when_clean_eV": -1.53, "largest_move_of_a_slab_atom_Å": 0.12, "wavenumbers_cm-1": "43 52 55 79 99 104 117 130 154 169 222 356 574 587 595 611 642 717 747 760 813 819 840 870 981 992 1042 1050 1109 1171 1231 1320 1355 1386 1393 1402 1434 2908 2980 2989 3058 3064 3111 3117 3128", "poses_and_their_eV_above_it_on_the_structures_mesh": [["Al to 2 Al and 2 Ni", 0.0], ["Al to 2 Al and 2 Ni", 0.03]], "structure_Å": "Al1 0.00 0.00 1.96; C2 1.47 -0.63 3.14; H3 2.06 0.24 3.47; H4 2.18 -1.34 2.69; H5 1.06 -1.11 4.04; C6 -3.21 -0.33 3.08; H7 -3.93 -1.14 3.05; C8 -3.44 1.01 2.65; H9 -4.39 1.40 2.27; C10 -2.27 1.76 2.86; H11 -2.16 2.83 2.70; C12 -1.28 0.89 3.43; H13 -0.45 1.25 4.05; C14 -1.91 -0.41 3.58; H15 -1.46 -1.28 4.05; Al(s) 1.69 -1.04 -0.08; Al(s) -1.75 1.40 0.03; Ni(s) -0.83 -0.94 -0.12; Ni(s) 0.74 1.29 -0.12"}, "run_times": ["a search for a fragment's poses with the learned potential PET-MAD (79 atoms): 993 s on 16 vCPUs (AMD EPYC).", "relaxations with a learned potential, and not DFT (79 atoms): 21 s on one shared H100.", "rev-vdW-DF2 relaxation of a slab, 6 runs (64 to 79 atoms): 23 to 209 s each on 16 vCPUs (AMD EPYC).", "rev-vdW-DF2 single point on a slab, with a search for lower electronic states, 3 runs (64 to 79 atoms): 11 to 179 s each on 16 vCPUs (AMD EPYC).", "r²SCAN+rVV10 single point on a slab, with a search for lower electronic states, 2 runs (64 to 79 atoms): 71 to 120 s each on 16 vCPUs (AMD EPYC).", "optB88-vdW single point on a slab, with a search for lower electronic states, 2 runs (64 to 79 atoms): 18 to 39 s each on 16 vCPUs (AMD EPYC).", "RPBE single point on a slab, with a search for lower electronic states, 2 runs (64 to 79 atoms): 17 to 35 s each on 16 vCPUs (AMD EPYC).", "rev-vdW-DF2 force constants of an adsorbate by finite differences in the DFT code, 3 runs (79 atoms): 321 to 438 s each on 16 vCPUs (AMD EPYC)."]}